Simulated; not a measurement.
{"formula": "Cs3PtH5", "space_group": "P4/mbm", "property": "relaxed structure and formation energy", "method": {"name": "r²SCAN", "program": "dft", "known_error": "On compounds other than oxides and halides in our tests, it missed measured formation enthalpies by 0.06 eV per atom and volumes by 1.6% on average."}, "notes": ["A learned potential took the relaxation's first steps, and DFT finished it. No distortion of lower symmetry was looked for, except any that an order of spins or orbitals brings, so the crystal may be unstable against one.", "The values with spin–orbit coupling rest on a further run, with no atom moved. All the others leave it out.", "The hull is built from a list of measured and predicted phases of these elements, in the same method. Most of those were relaxed by a learned potential and then loosely by DFT, which in a few left the potential's cell as it was.", "In our tests the cohesive energies of 22 transition metals missed by 0.4 eV per atom on average, and a compound carries its elements' errors in proportion.", "The formation energy leaves out zero-point energy, which matters with so much hydrogen.", "A label such as Cs1 counts that element's sites, in the structure's order.", "The formation energy is relative to bcc Cs, fcc Pt and H₂ molecules.", "Our list of phases has no other structure of this formula, so none was compared.", "The gap in r²SCAN is typically 20 to 30% too narrow, by our tests."], "values": {"formation_energy_eV_per_atom": -0.434, "energy_above_hull_meV_per_atom": 3, "cohesive_energy_eV_per_atom": 2.59, "band_gap_eV": 2.44, "gap_is_direct": false, "least_direct_gap_eV": 3.02, "density_g_per_cm3": 4.8, "volume_Å3_per_atom": 23.01, "magnetic_order": "none", "formation_energy_with_spin_orbit_eV_per_atom": -0.429, "band_gap_with_spin_orbit_eV": 2.42, "least_direct_gap_with_spin_orbit_eV": 2.99, "dimensions_of_bonding": 3, "is_polar": false, "nearest_neighbours_Å": {"Pt–H": 1.65, "Cs–H": 2.98}, "neighbours": {"Cs1": "10 H (2 at 3.12 and 8 at 3.53 Å)", "Cs2": "8 H (2 at 2.98, 4 at 3.13 and 2 at 3.15 Å)", "Pt": "4 H at 1.65 Å [PtH₄ square]", "H1": "6 Cs (4 at 2.98 and 2 at 3.12 Å)", "H2": "1 Pt at 1.65 Å and 5 Cs (2 at 3.13, 1 at 3.15 and 2 at 3.53 Å)"}, "shortest_distances_of_other_pairs_Å": {"Cs–Pt": 3.78}, "lowest_mixture_of_other_formulas": [{"formula": "Cs2PtH4", "space_group": "P4_2/mnm", "share_of_atoms": 0.778, "formation_energy_eV_per_atom": -0.487, "structure_is_from": "the Materials Project"}, {"formula": "CsH", "space_group": "Fm-3m", "share_of_atoms": 0.222, "formation_energy_eV_per_atom": -0.26, "structure_is_from": "the Materials Project"}], "energy_above_that_mixture_meV_per_atom": 3}, "structure": {"cell": {"a": 8.142, "c": 6.247}, "sites": [["Cs", "2a", 0, 0, 0], ["Cs", "4h", 0.1842, 0.6842, 0.5], ["Pt", "2d", 0, 0.5, 0], ["H", "2b", 0, 0, 0.5], ["H", "8k", 0.3974, 0.8974, 0.1844]], "relaxed_in": "r²SCAN", "before_relaxation": {"source": "a calculated one from the Materials Project", "space_group": "P4/mbm", "cell": {"a": 8.164, "c": 6.247}, "sites": [["Cs", "2a", 0, 0, 0], ["Cs", "4h", 0.1845, 0.6845, 0.5], ["Pt", "2d", 0, 0.5, 0], ["H", "2b", 0, 0, 0.5], ["H", "8k", 0.3979, 0.8979, 0.185]]}}, "notes_on_the_results": {"notes": ["The relaxed crystal is itself among the listed phases, one from the Materials Project, and the Materials Project or the COD lists a sample in its space group.", "No moments survive from a start with parallel spins.", "The band gap is indirect, from Z to M. The least direct gap lies at Z."]}, "run_times": {"relaxation_and_ground_state": ["r²SCAN single point, 3 runs (18 atoms): from 7 s (16 k-points) to 32 s (24 k-points, spin-polarised) on 4 vCPUs, summing to 55 s.", "r²SCAN relaxation (18 atoms, 24 k-points, 5 steps): 48 s on 4 vCPUs (AMD EPYC).", "r²SCAN single point with band energies, 2 runs (18 atoms, 24 k-points): 4 s (bands at 32 k-points) and 11 s (bands at 59 k-points) on 16 vCPUs (AMD EPYC).", "r²SCAN+SOC single point with band energies (18 atoms, 16 k-points, bands at 11 k-points): 28 s on 16 vCPUs (AMD EPYC).", "Together these used 18 vCPU-minutes."]}}